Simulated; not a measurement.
{"series": "Capture at the (+1/0) level of P_Ge in germanium, alone and with a neighbouring defect", "what_changes": "the neighbour", "about": "These values are gathered from the members' own records, and the series may have further members that aren't given here. A pair of members is compared in the methods that have both. The methods disagree on it if two put it in opposite orders, each by more than any stated margin, and it's otherwise too close to tell if one is within that margin. Signs are counted likewise. A percentage is null where the mean size is within the margin. Agreement between methods doesn't show that they're right.", "quantities": [{"quantity": "the level above the valence band, in eV", "methods_and_checks": ["DFT, in supercells of 120 to 224 sites, with the screened hybrid HSE06, r²SCAN with 1/ε∞ of exact exchange (DD-r²SCAN), the middle-range hybrid HISS and plain r²SCAN. Each has its own band edges and its own curves, along the line between the two charges' minima. A small v is a vacancy. HSE06's levels passed their lab check, missing 55 measured ones, mostly in Si, Ge and GaN, by 0.13 eV on average (10% of the gap), while HISS's and r²SCAN's failed it. HSE06's differences within a host missed by 0.14 eV, nearly their own mean size, its only three in oxides were about 0.4 eV too shallow, and no gate oxide or silicon nitride was checked."], "members": [{"member": "C_Ge–P_Ge", "note": "Its own record has further notes.", "HSE06": 0.45, "DD-r²SCAN": 0.27, "HISS": 0.42}, {"member": "P_Ge–P_Ge", "note": "Its own record has further notes.", "HSE06": 0.35, "DD-r²SCAN": 0.34, "HISS": 0.49}, {"member": "P_Ge–Sb_Ge", "note": "+1 is never the stable charge. Its own record has further notes. In P_Ge–Sb_Ge(0), P has left its site.", "HSE06": 0.31, "DD-r²SCAN": 0.32}, {"member": "Bi_Ge–P_Ge", "note": "+1 is never the stable charge. Its own record has further notes. In Bi_Ge–P_Ge(0), P has left its site.", "HISS": 0.41, "r²SCAN": 0.08}]}, {"quantity": "the mean of the two charges' relaxation energies, in eV", "methods_and_checks": ["DFT, in supercells of 120 to 224 sites, with the screened hybrid HSE06, r²SCAN with 1/ε∞ of exact exchange (DD-r²SCAN), the middle-range hybrid HISS and plain r²SCAN. Each has its own band edges and its own curves, along the line between the two charges' minima. A small v is a vacancy. These missed their lab check: 20 in HSE06, mostly in GaN, were too large by 0.17 eV on average (53% of their mean), as an offset and not a factor, though changes within a host were good to 28%."], "members": [{"member": "C_Ge–P_Ge", "note": "Its own record has further notes. HSE06's, DD-r²SCAN's, HISS's and r²SCAN's rest on an extended curve."}, {"member": "P_Ge–P_Ge", "note": "Its own record has further notes."}, {"member": "P_Ge–Sb_Ge", "note": "+1 is never the stable charge. Its own record has further notes. In P_Ge–Sb_Ge(0), P has left its site. HSE06's, DD-r²SCAN's and HISS's rest on an extended curve."}, {"member": "Bi_Ge–P_Ge", "note": "+1 is never the stable charge. Its own record has further notes. In Bi_Ge–P_Ge(0), P has left its site. HSE06's, DD-r²SCAN's and r²SCAN's rest on an extended curve."}]}, {"quantity": "the classical barrier to capturing an electron, in eV, where the level is in the gap and the curves give one under 2.5", "methods_and_checks": ["DFT, in supercells of 120 to 224 sites, with the screened hybrid HSE06, r²SCAN with 1/ε∞ of exact exchange (DD-r²SCAN), the middle-range hybrid HISS and plain r²SCAN. Each has its own band edges and its own curves, along the line between the two charges' minima. A small v is a vacancy. These missed their lab check: half of 16 in HSE06 were 0.12 to 2.3 eV where the measured activation energy is under 0.09, so a high one doesn't show that the real capture is slow."], "members": [{"member": "C_Ge–P_Ge", "note": "Its own record has further notes. HSE06's, DD-r²SCAN's, HISS's and r²SCAN's rest on an extended curve.", "HSE06": 0.07, "DD-r²SCAN": 0.01, "HISS": 0.04, "r²SCAN": 0.08}, {"member": "P_Ge–P_Ge", "note": "Its own record has further notes. HSE06's, DD-r²SCAN's, HISS's and r²SCAN's rest on an extended curve.", "r²SCAN": 0.06}, {"member": "P_Ge–Sb_Ge", "note": "+1 is never the stable charge. Its own record has further notes. In P_Ge–Sb_Ge(0), P has left its site. HSE06's, DD-r²SCAN's and HISS's rest on an extended curve.", "HSE06": 0.0, "DD-r²SCAN": 0.0, "HISS": 0.01}, {"member": "Bi_Ge–P_Ge", "note": "+1 is never the stable charge. Its own record has further notes. In Bi_Ge–P_Ge(0), P has left its site. HSE06's, DD-r²SCAN's, HISS's and r²SCAN's rest on an extended curve.", "HSE06": 0.07, "DD-r²SCAN": 0.02, "r²SCAN": 0.01}]}, {"quantity": "the classical barrier to capturing a hole, in eV, where the level is in the gap and the curves give one under 2.5", "methods_and_checks": ["DFT, in supercells of 120 to 224 sites, with the screened hybrid HSE06, r²SCAN with 1/ε∞ of exact exchange (DD-r²SCAN), the middle-range hybrid HISS and plain r²SCAN. Each has its own band edges and its own curves, along the line between the two charges' minima. A small v is a vacancy. These missed their lab check: half of 16 in HSE06 were 0.12 to 2.3 eV where the measured activation energy is under 0.09, so a high one doesn't show that the real capture is slow."], "members": [{"member": "C_Ge–P_Ge", "note": "Its own record has further notes."}, {"member": "P_Ge–P_Ge", "note": "Its own record has further notes. r²SCAN's rests on an extended curve.", "HSE06": 0.06, "DD-r²SCAN": 0.06, "r²SCAN": 0.01}, {"member": "P_Ge–Sb_Ge", "note": "+1 is never the stable charge. Its own record has further notes. In P_Ge–Sb_Ge(0), P has left its site.", "DD-r²SCAN": 0.08, "HISS": 0.03}, {"member": "Bi_Ge–P_Ge", "note": "+1 is never the stable charge. Its own record has further notes. In Bi_Ge–P_Ge(0), P has left its site.", "DD-r²SCAN": 0.09, "HISS": 0.04}]}]}